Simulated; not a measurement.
{"formula": "SmCrO3", "space_group": "Pnma", "property": "relaxed structure and ground state", "method": {"name": "rev-vdW-DF2", "program": "VASP 6.6.1", "in_general": "The crystal is relaxed with density functional theory in VASP, a plane-wave PAW code, using rev-vdW-DF2, a nonlocal van der Waals functional, with spin. DFT starts from a learned potential's guess (PET-MAD or PET-OMat) where that lies near the starting structure, and from the starting structure too where the guess goes far. A few collinear magnetic orders are tried wherever a moment survives, and the relaxation keeps the starting symmetry unless such an order lowers it. All this is at 0 K, for perfectly ordered crystals, without zero-point energy, spin–orbit coupling or a Hubbard U. VASP gives the energies, forces and stresses, and our own optimiser moves the atoms and the cell, with the stress corrected for the finite cutoff.", "caveats": ["Sm's empty 4f level may really lie below the conduction band, and narrow the gap.", "Holding 4f in the core can leave false steps in formation energy against La and Lu, which keep it in the valence. We haven't measured them in rev-vdW-DF2. A frozen 4f shell overstates the lanthanides' contraction. In our r²SCAN tests against measured cells, insulators' volumes were typically 2% too large with Pr or Nd and 1 to 2% too small with Dy to Tm, against 0.5% too large with Y, La or Lu.", "This functional's exchange is a GGA's, which makes a magnetic insulator's gap far too narrow, or closes it. In our test rev-vdW-DF2 gave NiCl₂ 1.0 eV, where HSE06 gave 4.2.", "Our PAW files hold the 4f electrons of Sm in the core, as those of a trivalent ion, so its 4f moments and levels are left out unless a method treats that shell by name."]}, "notes": ["Sm is calculated as trivalent, with its 4f electrons held in the core, so their moment and levels are left out.", "This functional's exchange is a GGA's, which makes a magnetic insulator's gap far too narrow, or closes it. In our test rev-vdW-DF2 gave NiCl₂ 1.0 eV, where HSE06 gave 4.2."], "values": {"volume_Å3_per_atom": 11.26, "density_g_per_cm3": 7.38, "formation_energy_eV_per_atom": -2.954, "band_gap_eV": 1.44, "least_direct_gap_eV": 1.46, "magnetic_order_without_4f_moments": "antiferromagnetic", "net_spin_moment_without_4f_moments_μB_per_formula_unit": 0.0, "largest_atomic_spin_moment_without_4f_moments_μB": 2.23}, "structure": {"cell": {"a": 5.537, "b": 7.629, "c": 5.331}, "sites": [["Sm", "4c", 0.0587, 0.25, 0.486], ["Cr", "4a", 0, 0, 0], ["O", "4c", 0.4774, 0.25, 0.5883], ["O", "8d", 0.2048, 0.5462, 0.7016]], "relaxed_in": "rev-vdW-DF2", "starting_structure": "a calculated one from the Materials Project", "before_relaxation": {"space_group": "Pnma", "cell": {"a": 5.547, "b": 7.654, "c": 5.352}, "sites": [["Sm", "4c", 0.058, 0.25, 0.4856], ["Cr", "4a", 0, 0, 0], ["O", "4c", 0.474, 0.25, 0.5926], ["O", "8d", 0.2038, 0.5486, 0.7014]]}}, "notes_on_the_results": {"notes": ["Relaxed SmCrO₃: space group Pnma, 20 atoms in the primitive cell, 11.26 Å³ per atom, 7.38 g/cm³", "Neighbours: Sm has 8 O at 2.31 to 2.66 Å [1 more O at 3.09 Å]. Cr has 6 O (2 at 1.97 and 4 at 1.99 Å) [CrO₆ octahedron]. O1 has 2 Cr at 1.97 Å (151° apart) and 2 Sm at 2.31 and 2.38 Å. O2 has 2 Cr at 1.99 Å (151° apart) and 3 Sm (1 at 2.35, 1 at 2.54 and 1 at 2.66 Å). The shortest Sm–Cr distance is 3.10 Å, Sm–Sm 3.74 Å and Cr–Cr 3.81 Å.", "Formation energy: −2.954 eV per atom, from rhombohedral Sm (space group R-3m), antiferromagnetic bcc Cr (space group Im-3m) and O₂ molecules.", "Holding 4f in the core can leave false steps in formation energy against La and Lu, which keep it in the valence. We haven't measured them in rev-vdW-DF2. A frozen 4f shell overstates the lanthanides' contraction. In our r²SCAN tests against measured cells, insulators' volumes were typically 2% too large with Pr or Nd and 1 to 2% too small with Dy to Tm, against 0.5% too large with Y, La or Lu. Sm's empty 4f level may really lie below the conduction band, and narrow the gap.", "Magnetism: antiferromagnetic, with no net moment. Spins are opposed in all of the Cr–Cr pairs at 3.81 Å and in all at 3.84 Å. The spins form alternating (110) layers, 2.2 Å apart. The pairs that O bridges at over 140° are Cr–O–Cr at 3.81 Å (151°) and 3.84 Å (151°), all opposed. The moments within atomic spheres, whose radii are about 0.4 of each atom's shortest bond and so grow with it, are Cr ±2.23 μB. Sm's 4f moment is left out, since its 4f electrons are held in the core.", "This is the lowest state found from 18 collinear starts. On the structure relaxed from parallel spins, rougher runs with fewer k-points give the states these energies in meV per Cr, by the share of Cr–Cr pairs that are opposed: this order (all at 3.82 Å, all at 3.85 Å and none at 5.34 Å), −64; half at 3.82 Å, all at 3.85 Å and none at 5.34 Å, −53; all at 3.82 Å, half at 3.85 Å and all at 5.34 Å, −48; all at 3.82 Å, half at 3.85 Å and none at 5.34 Å, −44; parallel, 0. With each relaxed and with the full k-points, this state lies 71 meV per Cr below parallel spins. The list leaves out further states, from −44 up.", "Band gap (rev-vdW-DF2): 1.44 eV, indirect, from the zone-boundary point k = (0.5, 0, 0.5) to Γ. The least direct gap is 1.46 eV, at Γ. Here k is in the reciprocal axes of the conventional cell."]}, "run_times": {"this_calculation": ["The learned potential PET-OMat, first guess at the structure, which DFT may not use (20 atoms): 10 s on 4 vCPUs (AMD EPYC).", "VASP, rev-vdW-DF2 single point, 27 runs: from 40 s (20 atoms, 36 k-points, light settings) to 5.8 min (40 atoms, 24 k-points, spin-polarised, light settings) on 32 vCPUs, summing to 82 min.", "The learned potential PET-OMat, finite-difference Hessian to precondition DFT's relaxation, 3 runs: from 12 s (20 atoms) to 19 s (40 atoms) on 4 vCPUs (Intel Xeon), summing to 47 s.", "VASP, rev-vdW-DF2 relaxation, 3 runs (spin-polarised): from 3.7 min (20 atoms, 24 k-points, 3 steps) to 19 min (40 atoms, 12 k-points, 4 steps) on 32 vCPUs, summing to 29 min.", "VASP, rev-vdW-DF2 single point with band energies (20 atoms, 96 k-points, bands at 181 k-points, spin-polarised): 21 min on 32 vCPUs (Intel Xeon).", "Together these used 70 vCPU-hours."]}}